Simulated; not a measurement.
{"formula": "RbClF4", "space_group": "C2/c", "property": "effective masses", "method": {"name": "r²SCAN without spin–orbit coupling or phonons, as the bare bands' conductivity masses, averaged over each edge's carriers at 300 K", "program": "The DFT code and BoltzTraP2 26.3.1"}, "notes": ["A carrier's mass is the harmonic mean over directions.", "The distance to the next band is the least at one k-point, among the states within 0.1 eV of the edge.", "Values are capped at 50 mₑ. A heavier mass is only rough, and the interpolation's noise can make it far too light.", "Coordinates of k are in the reciprocal axes of the conventional cell.", "The remaining notes are on the crystal's structure and ground state.", "The gap of a halide in r²SCAN is typically 25 to 35% too narrow, by our tests."], "caution": "Some of these results are doubtful; see the notes after them.", "values": {"electron_mass_mₑ": 9.5, "electron_masses_by_direction_mₑ": {"at 3° from a": 4.0, "along b": 22, "at 3° from the normal to the ab plane": 48}, "electron_density_of_states_mass_mₑ": 17, "effective_density_of_conduction_states_at_300_K_per_cm3": 1.8e+21, "conduction_bottom_at": "zone-boundary point k = (0.5, 0.5, −0.5)", "distance_to_the_next_conduction_band_eV": 0.0, "hole_mass_mₑ": 10, "hole_masses_by_direction_mₑ": {"along c": 4.1, "along b": 23, "normal to the bc plane": "over 50"}, "hole_density_of_states_mass_mₑ": 20, "effective_density_of_valence_states_at_300_K_per_cm3": 2.3e+21, "valence_top_at": "Γ", "distance_to_the_next_valence_band_eV": 0.0}, "structure": {"cell": {"a": 10.367, "b": 4.874, "c": 8.613, "beta": 102.32}, "sites": [["Rb", "4e", 0, 0.2311, 0.25], ["Cl", "4c", 0.25, 0.25, 0], ["F", "8f", 0.0711, 0.2667, 0.9341], ["F", "8f", 0.2313, 0.0243, 0.6354]], "relaxed_in": "r²SCAN", "starting_structure": "a calculated one from the Alexandria database"}, "ground_state": {"method": "r²SCAN", "program": "dft", "energy_above_hull_meV_per_atom": 0, "magnetic_order": "none"}, "notes_on_the_results": {"notes": ["Holes, whose edge lies at Γ: 4.11 mₑ along c, 23.4 along b and 100 normal to the bc plane, with a harmonic mean of 10.1. Their density-of-states mass, with all bands and valleys, is 20.4 mₑ. At the edge's own wavevector, the next band lies 0.28 eV lower. Among the states within 0.1 eV of the edge, that vertical distance falls to zero.", "HSE06 puts the valence top near k = (0.94, 0.29, 0), so the holes' masses may differ from these."], "on_the_method": {"known_error": "We have no test on bands as narrow as its electrons' and holes', whose masses depend strongly on the functional, and whose real carriers often hop as small polarons."}}, "run_times": {"this_property": ["r²SCAN single point with band energies, 2 runs (12 atoms, 50 k-points): 9 s (bands at 2 k-points) and 23 s (bands at 69 k-points) on 4 vCPUs (Intel Xeon).", "r²SCAN single point with band energies, 4 runs (12 atoms, 50 k-points): from 6 s to 14 s (both of those: bands at 320 k-points) on 16 vCPUs, summing to 37 s.", "BoltzTraP2, band interpolation and Boltzmann transport (12 atoms, 6 bands, 526 irreducible k-points): 8 s on 4 vCPUs (AMD EPYC).", "Together these used 13 vCPU-minutes."]}}